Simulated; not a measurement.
{"formula": "Na3Eu3AlP4", "space_group": "P6_3mc", "property": "magnetic ordering temperature, exchange couplings and magnons", "method": {"name": "r²SCAN+U (U = 5.4 eV on Eu) linear response, with a classical Monte Carlo", "program": "The DFT code and UppASD 6.0.2"}, "notes": ["These values belong to the calculated collinear order, which may well not be the real one, and another order would have others.", "The spins are turned slightly, with all the electrons free to relax, and the energy is mapped on E = −Σ J e·e over pairs of unit vectors, so a positive J favours parallel spins.", "The model leaves out anisotropy, which can hold a collinear order against a small gain.", "The Curie–Weiss temperature is much rougher than an ordering temperature, and can have the wrong sign where couplings compete.", "A coupling's neighbours are the number of such pairs that an atom of its first site has, on average.", "The remaining notes are on the crystal's structure and ground state.", "r²SCAN can make the volume of a compound of divalent Eu 5% too small.", "r²SCAN can choose the wrong magnetic order in a metal."], "caution": "Some of these results are doubtful; see the notes after them.", "values": {"curie_temperature_K": null, "mean_field_temperature_K": null, "curie_weiss_temperature_K": 17, "model_keeps_the_order": false, "magnon_bandwidth_meV": null, "mean_spins_with_what_they_induce_μB": {"Eu": 7.0}, "chief_couplings": [{"pair": "Eu–Eu", "distance_Å": 3.67, "neighbours": 2, "J_meV": 3.12}, {"pair": "Eu–Eu", "distance_Å": 3.99, "neighbours": 2, "J_meV": 1.56}, {"pair": "Eu–Eu", "distance_Å": 5.32, "neighbours": 2, "J_meV": 0.11}, {"pair": "Eu–Eu", "distance_Å": 5.89, "neighbours": 4, "J_meV": -1.24}, {"pair": "Eu–Eu", "distance_Å": 5.89, "neighbours": 4, "J_meV": 0.0}, {"pair": "Eu–Eu", "distance_Å": 8.21, "neighbours": 4, "J_meV": -0.08}]}, "structure": {"cell": {"a": 9.301, "c": 7.18}, "sites": [["Na", "6c", 0.1337, 0.8663, 0], ["Eu", "6c", 0.4762, 0.5238, 0.3297], ["Al", "2b", "1/3", "2/3", 0.7048], ["P", "2b", "1/3", "2/3", 0.0483], ["P", "6c", 0.1917, 0.8083, 0.606]], "relaxed_in": "r²SCAN", "starting_structure": "a guess, made by putting other elements into another crystal's structure, and relaxing or resizing it with learned potentials"}, "ground_state": {"method": "r²SCAN", "program": "dft", "energy_above_hull_meV_per_atom": 0, "magnetic_order": "ferromagnetic"}, "notes_on_the_results": {"notes": ["Europium's couplings are weak, so they can be sensitive to the PAW data, to the U, and to the orbitals on which that acts, which here are orthogonalised pseudo-atomic ones.", "In this calculation it is an insulator.", "All of one atom's couplings add up to: Eu +4.37 meV. The model fades them out between 7 and 14 Å, and each sum is of the faded ones, though the chief couplings are given whole.", "Cooled in UppASD, the model ends in a spiral with a period of about 7.0 Å, 1.5 meV per spin below this order. That gain is 40.3% of the cooled state's energy. In that state the Eu–Eu pairs at 3.99 Å that are parallel in this order have a mean cosine of −0.50, and the Eu–Eu pairs at 5.89 Å that are parallel in this order have a mean cosine of −0.50.", "In a classical Monte Carlo (UppASD) the cooled state orders at 8.5 K, against 28 K in mean field. Since that state isn't the collinear order that was calculated, neither of its temperatures is given as a value. Couplings from small turns may not hold so far from the calculated order, so they suggest only that turning some spins would lower it.", "The response is on a k-mesh of 80 points, with a smearing of 0.05 eV.", "The remaining notes are on the crystal's structure and ground state.", "r²SCAN puts europium's filled 4f states too high, which often closes a gap, and then makes its magnetic order unreliable. In that functional the crystal's electrons nearly fill whole bands, so the real one may well be a semiconductor."]}, "run_times": {"this_property": ["r²SCAN+U single point (22 atoms, 36 k-points, spin-polarised, light settings): 71 s on 4 vCPUs (Intel Xeon).", "r²SCAN+U single point with exchange couplings (22 atoms, 80 k-points, spin-polarised): 18 min on 16 vCPUs (Intel Xeon).", "UppASD, classical Heisenberg Monte Carlo temperature scan with the model's ground state (6 spins and 390 couplings per cell, supercells of some thousands of spins): 1.9 min on 2 vCPUs (AMD EPYC).", "Together these used 4.8 vCPU-hours."]}}